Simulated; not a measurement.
{"formula": "BaCu4S3", "space_group": "Cmcm", "property": "point defect", "of": {"defect": "Co on Cu's site", "site": ["Cu", "8f", 0, 0.5026, 0.1267]}, "method": {"name": "DD-RSH-CAM supercell at one k-point, with the atoms held where r²SCAN left them after a search in PBEsol, and corrected for its size", "program": "VASP 6.6.1, with our DFT code for the band gap and the permittivities, and pydefect 0.10.1 for the correction", "known_error": "Only four levels of V to Ni in semiconductors were checked, which were 0.5 eV from measured ones on average and up to 1.2."}, "notes": ["Those differ slightly, which adds to the error of any difference between the runs, and can by itself fail a check.", "Where Co has a partly filled d or f shell, its levels are less sure, since its structures and spins come from semilocal functionals, and a hybrid too can misplace such a shell.", "Only the nearest neighbours are listed, so longer bonds may be left out.", "The remaining notes are on the crystal's structure and ground state.", "r²SCAN puts Cu's and Ag's filled d levels too high, so such a compound's gap is typically 0.6 to 1.1 eV too narrow, and can close."], "caution": "Some of these results are doubtful; see the notes after them.", "structure": {"cell": {"a": 3.93, "b": 14.476, "c": 10.099}, "sites": [["Ba", "4c", 0, 0.2544, 0.25], ["Cu", "8f", 0, 0.092, 0.5218], ["Cu", "8f", 0, 0.5026, 0.1267], ["S", "4c", 0, 0.9422, 0.25], ["S", "8f", 0, 0.3504, 0.5513]], "relaxed_in": "r²SCAN", "starting_structure": "a measured one from the Crystallography Open Database"}, "values": {"host_band_gap_eV": 1.35, "stable_charges": [1, 0], "further_charges_may_be_stable": true, "transition_levels": [{"charges": "+1/0", "above_valence_band_eV": null, "below_conduction_band_eV": null}]}, "ground_state": {"method": "r²SCAN", "program": "our DFT code", "energy_above_hull_meV_per_atom": 9, "magnetic_order": "none"}, "notes_on_the_results": {"notes": ["The perfect crystal gains by a distortion that a defect or a carrier set off in another calculation, so it is probably unstable at 0 K, and these numbers are for the undistorted form.", "Charges from +4 to −2 were calculated, in a supercell of 80 atoms whose images lie 10.1 Å apart. There, at one mean-value k-point, away from Γ, VASP relaxed 42 defect structures with PBEsol, and then, with r²SCAN, the best at each charge that the defect held. A relaxation stops, often at its first step in the second functional, once it is predicted to gain under 4 meV more in the first or 8 meV in the second, and that gain is counted. One that runs out of steps may have up to 50 meV left. The size correction (after Kumagai and Oba) uses a static permittivity of 14 to 29 by axis, from our DFT code's perturbation theory with r²SCAN. That functional gives this crystal a direct gap of only 0.46 eV, so the permittivity is a rough one, from a coarse k-mesh that avoids the points of high symmetry. Of two sites it is on the one that is lowest at a charge of +2, by 0.38 eV in PBEsol. Its other charges were started only there, and on another site its levels may differ.", "VASP then ran DD-RSH-CAM on three of the defect's structures and on the perfect cell, with the atoms held. Those are the states that were stable in r²SCAN or might become so, with any other spin that lay lowest in PBEsol but that neither of the two could hold, and the hybrid hasn't tested any other charge. The valence-band top is the perfect cell's highest level, moved by r²SCAN's step from its k-point to the true top, and the gap of 1.3 eV is DD-RSH-CAM's by our DFT code. DD-RSH-CAM's share of exact exchange falls from 100% at short range to 11% at long range, which is the inverse of the crystal's electronic permittivity, and is half way between at 0.4 Å. In our tests DD-RSH-CAM gives Cu₂O its measured gap, but makes those of CuCl, CuBr and CuI 0.5 to 0.8 eV too wide.", "As the Fermi level rises through the gap, the defect's charge goes from +1 to 0. (+1/0) isn't settled: at a charge of 0, a further electron may well be held like the one before it, but this method can't show by how much. It isn't known whether the defect can turn negative.", "Counting from the valence-band top, the study from r²SCAN's energies, in HSE06's gap of 0.9 eV, has (+1/0) at 0.47 eV. That puts (+1/0) 0.41 eV below HSE06's conduction-band bottom.", "At a charge of +1, with three unpaired electrons and 92% of the atoms' spin on one Co, it has 4 S at 2.32 to 2.41 Å and 4 Cu at 2.50 to 2.67 Å, where Cu had 3 S at 2.26 to 2.48 Å and 4 Cu at 2.49 to 2.62 Å, and lies 0.3 Å off the site.", "These further numbers aren't settled. By DD-RSH-CAM's own states, at +1, 0 and −1, (+1/0) lies 0.08 eV inside the conduction band."]}, "run_times": {"this_property": ["Our DFT code, r²SCAN DFPT permittivity and Born charges with their ground state (16 atoms, 144 k-points, further k-points of its own for the field's response): 2.4 min on 16 vCPUs (AMD EPYC).", "Our DFT code, RPA@r²SCAN dielectric matrix at one q-point with its ground state (16 atoms, 3 k-points, 1,198 empty bands, 150 eV screening cutoff): 31 s on 16 vCPUs (AMD EPYC).", "Our DFT code, DD-RSH-CAM single point (16 atoms, 81 k-points): 3.4 min on 16 vCPUs (AMD EPYC).", "Our DFT code, DD-RSH-CAM's screened stand-in single point with band energies (16 atoms, 81 k-points, bands at 1 k-point): 4.6 min on 16 vCPUs (AMD EPYC).", "Our DFT code, r²SCAN single point (16 atoms, 48 k-points): 18 s on 4 vCPUs (AMD EPYC).", "Our DFT code, HSE06 single point with band energies (16 atoms, 81 k-points, bands at 1 k-point): 3.9 min on 16 vCPUs (AMD EPYC).", "Our DFT code, HSE06 single point (16 atoms, 81 k-points): 3.2 min on 16 vCPUs (AMD EPYC).", "Our DFT code, r²SCAN single point with band energies (16 atoms, 81 k-points, bands at 4 k-points): 20 s on 4 vCPUs (AMD EPYC).", "Our DFT code, r²SCAN DFPT permittivity and Born charges with their ground state (16 atoms, 48 k-points): 6.2 min on 16 vCPUs (AMD EPYC).", "Our DFT code, r²SCAN DFPT Γ-point phonons with their ground state (16 atoms, 48 k-points): 50 min on 16 vCPUs (AMD EPYC).", "pydefect, finite-size charge corrections, 44 runs: 2 to 5 s each on 4 vCPUs (AMD EPYC), summing to 2.2 min.", "Its runs, timed or not, include those on the perfect crystal, and the semilocal search for the defect's structures."]}}